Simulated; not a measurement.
{"formula": "YPd7Bi2", "space_group": "I4/mmm", "property": "plasma frequency and Fermi velocity", "method": {"name": "r²SCAN", "program": "The DFT code and BoltzTraP2 26.3.1", "known_error": "In our tests on 28 metals, its plasma frequencies missed the measured ones by 13% in the median and were mostly too high, most of all in the magnets Fe and FeSn, at 1.7 and 2.6 times the measured."}, "notes": ["BoltzTraP2 interpolated the bands from 273 irreducible k-points. The sums over the Fermi surface are at 300 K, without spin–orbit coupling. The plasma frequency is Drude's, unscreened. All electrons are taken to have one mean free path λ, which isn't calculated. Correlations that make electrons heavier are left out."], "values": {"plasma_frequency_eV": 3.75, "rms_fermi_velocity_1e5_m_per_s": 6.22, "resistivity_times_mean_free_path_1e-16_ohm_m2": 23.6, "lowest_plasma_frequency_eV": 3.69, "highest_plasma_frequency_eV": 3.88, "resistivity_times_mean_free_path_along_best_axis_1e-16_ohm_m2": 23.1, "resistivity_times_mean_free_path_along_worst_axis_1e-16_ohm_m2": 24.8}, "structure": {"cell": {"a": 4.049, "c": 23.618}, "sites": [["Y", "2a", 0, 0, 0], ["Pd", "2b", 0, 0, 0.5], ["Pd", "4d", 0, 0.5, 0.25], ["Pd", "8g", 0, 0.5, 0.0879], ["Bi", "4e", 0, 0, 0.332]], "relaxed_in": "r²SCAN", "starting_structure": "a calculated one from the Alexandria database"}, "ground_state": {"method": "r²SCAN", "program": "dft", "energy_above_hull_meV_per_atom": 52, "magnetic_order": "none"}, "notes_on_the_results": {"notes": ["The plasma frequency is 3.69 eV in the ab plane and 3.88 along c, with a root mean square of 3.75. On their own k-mesh, these sums have 0.27 states per eV and atom at the Fermi level.", "The resistivity times λ is 23.1 × 10⁻¹⁶ Ω m² in the ab plane and 24.8 along c, with a harmonic mean of 23.6."]}, "run_times": {"this_property": ["r²SCAN single point with band energies (10 atoms, 256 k-points, bands at 51 k-points): 12 s on 4 vCPUs (Intel Xeon).", "r²SCAN single point with band energies, 4 runs (10 atoms, 256 k-points): from 11 s (bands at 106 k-points) to 19 s (bands at 320 k-points) on 16 vCPUs, summing to 63 s.", "BoltzTraP2, band interpolation and Boltzmann transport, 3 runs (10 atoms, 7 bands): from 9 s (51 irreducible k-points) to 9 s (273 irreducible k-points) on 4 vCPUs (AMD EPYC), summing to 27 s.", "Together these used 19 vCPU-minutes."]}}